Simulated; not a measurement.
{"formula": "C9H7FN2O", "space_group": "P2_12_12_1", "property": "Bader charges", "method": {"name": "r²SCAN+rVV10, with Bader's analysis of the density", "program": "our DFT code", "known_error": "In our tests on over 100 crystals, our DFT code's and VASP's mean charges of an element differed by 0.01 e in the median, and by about 0.3 e at most, in perchlorates, where our DFT code's match a calculation with all the electrons."}, "notes": ["Sites are numbered by element in the order of the structure's list, and are given only where an element's atoms differ by 0.05 e or more.", "A Bader charge is not an oxidation state: in a salt it's usually smaller, and in an alloy it also counts how the atoms share the space.", "Our own script averages the atoms' charges, and gives any maximum of the density on a bond between two like atoms of a non-metal or metalloid to those atoms.", "The remaining notes are on the crystal's structure and ground state.", "In a crystal of molecules, the gap in r²SCAN+rVV10 was typically 35 to 45% narrower than by G₀W₀ in our tests."], "values": {"mean_charges_e": {"C": 0.22, "H": 0.23, "O": -1.22, "N": -0.81, "F": -0.7}, "charges_of_unlike_sites_e": {"C1": 0.42, "C2": -0.02, "C3": -0.03, "C4": 0.01, "C5": 0.5, "C6": 0.02, "C7": 0.04, "C8": 0.44, "C9": 0.56, "H1": 0.08, "H2": 0.13, "H3": 0.06, "H4": 0.1, "H5": 0.63, "H6": 0.08, "H7": 0.51, "N1": -0.85, "N2": -0.76}, "mean_basin_volumes_Å3": {"C": 9.7, "H": 5.0, "O": 16.7, "N": 12.8, "F": 16.9}}, "structure": {"cell": {"a": 3.658, "b": 10.49, "c": 19.12}, "sites": [["C", "4a", -0.0408, 0.0739, 0.1071], ["C", "4a", 0.0166, 0.4834, 0.0628], ["C", "4a", 0.0759, 0.6929, 0.4227], ["C", "4a", 0.0627, 0.6142, 0.0572], ["C", "4a", 0.0836, 0.2776, 0.1258], ["C", "4a", 0.1305, 0.4152, 0.1218], ["C", "4a", 0.1667, 0.3847, 0.6732], ["C", "4a", 0.2207, 0.6764, 0.1133], ["C", "4a", 0.2066, 0.5164, 0.6772], ["H", "4a", 0.0263, 0.1662, 0.4886], ["H", "4a", 0.1239, 0.4809, 0.4107], ["H", "4a", 0.115, 0.9329, 0.4797], ["H", "4a", 0.043, 0.3328, 0.716], ["H", "4a", 0.127, 0.6679, 0.7299], ["H", "4a", 0.2049, 0.7152, 0.4718], ["H", "4a", 0.2175, 0.0218, 0.2027], ["O", "4a", 0.0831, 0.5747, 0.7357], ["N", "4a", 0.1278, 0.0899, 0.169], ["N", "4a", 0.2067, 0.2127, 0.1815], ["F", "4a", 0.2711, 0.8046, 0.1096]], "relaxed_in": "r²SCAN+rVV10", "starting_structure": "a measured one from the Crystallography Open Database"}, "ground_state": {"method": "r²SCAN+rVV10", "program": "our DFT code", "energy_above_hull_meV_per_atom": 292, "magnetic_order": "none"}, "notes_on_the_results": {"notes": ["The remaining notes are on the crystal's structure and ground state.", "Its volume ends 7% smaller than in the measured structure from which it began. The calculation leaves out thermal and zero-point expansion."]}, "run_times": {"this_property": ["Our DFT code, r²SCAN+rVV10 single point with Bader charges (80 atoms, 60 k-points): 49 s on 16 vCPUs (Intel Xeon)."]}}